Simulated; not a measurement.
{"formula": "ScTaNi2Pt4", "space_group": "Pmm2", "property": "magnetic moments under pressure", "method": {"name": "r²SCAN, from cells of slightly less and more volume with the shape and atoms relaxed, at 0 K", "program": "dft", "known_error": "In our tests of r²SCAN on three strongly magnetic metals, the net moment's fall with pressure was within 12% of the measured one in two of them, but three times too small in YFe₂, and in 29 crystals whose d ln m/d ln V was 1 or more, another meta-GGA found no magnetic order in half, and typically differed by a factor of two in the rest."}, "notes": ["The values leave out spin–orbit coupling."], "caution": "The crystal's structure or ground state is in some doubt; see the notes after the results.", "structure": {"cell": {"a": 4.411, "b": 5.5, "c": 4.852}, "sites": [["Sc", "1a", 0, 0, 0], ["Ta", "1d", 0.5, 0.5, 0.3128], ["Ni", "1b", 0, 0.5, 0.983], ["Ni", "1c", 0.5, 0, 0.3507], ["Pt", "2g", 0, 0.249, 0.4816], ["Pt", "2h", 0.5, 0.2554, 0.8337]], "relaxed_in": "r²SCAN", "starting_structure": "a calculated one from the Open Quantum Materials Database"}, "values": {"log_moment_slope_with_log_volume": 9.17, "hydrostatic_bulk_modulus_GPa": 219}, "ground_state": {"method": "r²SCAN", "program": "dft", "energy_above_hull_meV_per_atom": 56, "magnetic_order": "antiferromagnetic", "kind_of_order_is_decided_in_this_method": false}, "notes_on_the_results": {"notes": ["With 2% less and more volume (steps of 0.02 in ln V), and the shape and atoms relaxed, in the same magnetic order, the pressure changes by +4.59 and −4.18 GPa, which is a bulk modulus of 219 GPa. Each 1% of volume changes a by 0.33%, b by 0.31% and c by 0.36%.", "The integral of the spin density's size, which is 0.16 μB per atom, changes by −21.24% when squeezed and by +15.45% when stretched, so d ln m/d ln V is 9.17.", "The remaining notes are on the crystal's structure and ground state.", "The magnetic order is undecided, since the lowest states are too close to rank with confidence. Only some starts reach its moments, and DFT often gives such a metal moments that the real one lacks, so this one's may not be real."]}, "run_times": {"this_property": ["r²SCAN relaxation in a fixed cell, 8 runs (16 atoms, 378 k-points, spin-polarised): from 1.7 min (1 step) to 5.0 min (3 steps) on 16 vCPUs (Intel Xeon), summing to 26 min."]}}